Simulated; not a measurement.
{"formula": "Sr2CuZn3Sn4", "space_group": "P-4m2", "property": "relaxed structure and formation energy", "method": {"name": "r²SCAN", "program": "dft", "known_error": "On alloys and other crystals with few anions or none in our tests, it missed measured formation enthalpies by 0.05 eV per atom and volumes by 1.5% on average. Its competing phases and elements may have used any of our builds. Put on one zero, their energies agreed within 0.13 meV per atom in nine of ten, but about one magnetic run in fifty ended in another state."}, "notes": ["A learned potential took the relaxation's first steps, and DFT finished it. No distortion of lower symmetry was looked for, except any that an order of spins or orbitals brings, so the crystal may be unstable against one.", "The values with spin–orbit coupling rest on a further run, with no atom moved. All the others leave it out.", "The hull is built from a list of measured and predicted phases of these elements, in the same method. Most of those were relaxed by a learned potential and then loosely by DFT, which in a few left the potential's cell as it was.", "In our tests the cohesive energies of 22 transition metals missed by 0.4 eV per atom on average, and a compound carries its elements' errors in proportion.", "The states at the Fermi level are averaged over about 0.1 eV.", "A label such as Zn1 counts that element's sites, in the structure's order.", "The formation energy is relative to fcc Sr (ferromagnetic in r²SCAN, unlike the real metal; the moments lower that metal by about 8 meV per Sr atom), fcc Cu, hcp Zn and grey Sn.", "Our list of phases has no other structure of this formula, so none was compared.", "r²SCAN puts grey tin, the reference for Sn, about 0.1 eV per atom too far below white tin, the metal (against the real difference in Mehl et al., arXiv:2010.07168). So a metal's formation energy can be about 0.1 eV too high for each Sn atom, as our fit to measured intermetallics also finds, with a wide scatter. That changes its energy above the hull only where elemental Sn is a competing phase."], "structure": {"cell": {"a": 4.587, "c": 11.3}, "sites": [["Sr", "2g", 0, 0.5, 0.2375], ["Cu", "1a", 0, 0, 0], ["Zn", "1b", 0.5, 0.5, 0], ["Zn", "2g", 0, 0.5, 0.6427], ["Sn", "1c", 0.5, 0.5, 0.5], ["Sn", "1d", 0, 0, 0.5], ["Sn", "2g", 0, 0.5, 0.8745]], "relaxed_in": "r²SCAN", "before_relaxation": {"source": "a calculated one from the Alexandria database", "space_group": "P-4m2", "cell": {"a": 4.667, "c": 11.283}, "sites": [["Sr", "2g", 0, 0.5, 0.2363], ["Cu", "1a", 0, 0, 0], ["Zn", "1b", 0.5, 0.5, 0], ["Zn", "2g", 0, 0.5, 0.6413], ["Sn", "1c", 0.5, 0.5, 0.5], ["Sn", "1d", 0, 0, 0.5], ["Sn", "2g", 0, 0.5, 0.8754]]}}, "values": {"formation_energy_eV_per_atom": -0.38, "energy_above_hull_meV_per_atom": 28, "cohesive_energy_eV_per_atom": 2.87, "band_gap_eV": 0.0, "states_at_fermi_level_per_eV_per_atom": 0.29, "unenhanced_sommerfeld_coefficient_mJ_per_K2_per_mol_of_atoms": 0.69, "density_g_per_cm3": 6.35, "volume_Å3_per_atom": 23.77, "magnetic_order": "none", "formation_energy_with_spin_orbit_eV_per_atom": -0.381, "band_gap_with_spin_orbit_eV": 0.0, "states_at_fermi_level_with_spin_orbit_per_eV_per_atom": 0.29, "dimensions_of_bonding": 3, "is_polar": false, "nearest_neighbours_Å": {"Zn–Sn": 2.62, "Cu–Sn": 2.7, "Sr–Sn": 3.48}, "neighbours": {"Sr": "8 Sn (4 at 3.48 and 4 at 3.75 Å), 6 Zn (4 at 3.51 and 2 at 3.53 Å) and 2 Cu at 3.53 Å [1 more Sn at 4.10 Å]", "Cu": "4 Sn at 2.70 Å, 4 Zn at 3.24 Å and 4 Sr at 3.53 Å", "Zn1": "4 Sn at 2.70 Å, 4 Cu at 3.24 Å and 4 Sr at 3.53 Å", "Zn2": "5 Sn (1 at 2.62 and 4 at 2.80 Å) and 4 Sr at 3.51 Å", "Sn1 and Sn2": "4 Zn at 2.80 Å, 4 Sn at 3.24 Å and 4 Sr at 3.75 Å [distorted cuboctahedron]", "Sn3": "3 Zn (1 at 2.62 and 2 at 2.70 Å), 2 Cu at 2.70 Å and 4 Sr at 3.48 Å [1 more Sr at 4.10 Å]"}, "lowest_mixture_of_other_formulas": [{"formula": "SrSn2", "space_group": "P6_3mc", "share_of_atoms": 0.39, "formation_energy_eV_per_atom": -0.604, "structure_is_by_analogy": true}, {"formula": "SrZn2Sn2", "space_group": "P2_1/m", "share_of_atoms": 0.35, "formation_energy_eV_per_atom": -0.401, "structure_is_from": "the Materials Project"}, {"formula": "Cu5Zn8", "space_group": "I-43m", "share_of_atoms": 0.26, "formation_energy_eV_per_atom": -0.126, "structure_is_from": "the Materials Project"}], "energy_above_that_mixture_meV_per_atom": 28}, "notes_on_the_results": {"notes": ["No lower state came from starting with parallel spins."]}, "run_times": {"relaxation_and_ground_state": ["The learned potential PET-MAD, first guess at the structure, which DFT may not use (10 atoms): 15 s on 4 vCPUs (AMD EPYC).", "r²SCAN single point, 5 runs (10 atoms): from 12 s (128 k-points, light settings) to 26 s (384 k-points) on 4 vCPUs (AMD EPYC), summing to 90 s.", "r²SCAN relaxation (10 atoms, 192 k-points, 5 steps): 12 s on 16 vCPUs (AMD EPYC).", "r²SCAN single point with band energies (10 atoms, 196 k-points, bands at 101 k-points): 14 s on 16 vCPUs (AMD EPYC).", "r²SCAN single point with density of states (10 atoms, 147 k-points, 1,176-point k-mesh for the density of states): 12 s on 16 vCPUs (AMD EPYC).", "r²SCAN+SOC single point with density of states (10 atoms, 147 k-points, 1,176-point k-mesh for the density of states): 87 s on 16 vCPUs (Intel Xeon).", "Together these used 40 vCPU-minutes."]}}